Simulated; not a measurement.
{"formula": "SrBiO2Cl", "space_group": "Cmcm", "property": "effective masses", "method": {"name": "r²SCAN without spin–orbit coupling or phonons, as the bare bands' conductivity masses, averaged over each edge's carriers at 300 K", "program": "The DFT code and BoltzTraP2 26.3.1", "known_error": "Without spin–orbit coupling, masses in compounds of Tl, Pb, Bi, Po or At can be far off, and in our tests on two lead chalcogenides were about four times the measured ones or more."}, "notes": ["A carrier's mass is the harmonic mean over directions.", "The distance to the next band is the least at one k-point, among the states within 0.1 eV of the edge.", "Spin–orbit coupling on its heavy atoms can change the masses markedly.", "Values are capped at 50 mₑ. A heavier mass is only rough, and the interpolation's noise can make it far too light.", "Coordinates of k are in the reciprocal axes of the conventional cell.", "The remaining notes are on the crystal's structure and ground state.", "With spin–orbit coupling a gap in r²SCAN is usually too narrow, so it needn't be nearer the real one than the gap without."], "values": {"electron_mass_mₑ": 0.72, "electron_masses_by_direction_mₑ": {"along c": 0.46, "along a": 0.59, "along b": 3.3}, "electron_density_of_states_mass_mₑ": 1.3, "effective_density_of_conduction_states_at_300_K_per_cm3": 3.8e+19, "conduction_bottom_at": "zone-boundary point k = (0, 1, 0)", "distance_to_the_next_conduction_band_eV": 0.52, "hole_mass_mₑ": 2.6, "hole_masses_by_direction_mₑ": {"along a": 1.1, "along c": 4.7, "along b": "over 50"}, "hole_density_of_states_mass_mₑ": 6.6, "effective_density_of_valence_states_at_300_K_per_cm3": 4.3e+20, "valence_top_at": "zone-boundary point k = (0.5, 0.5, 0)", "distance_to_the_next_valence_band_eV": 0.35}, "structure": {"cell": {"a": 5.734, "b": 12.461, "c": 5.612}, "sites": [["Sr", "4c", 0, 0.1096, 0.25], ["Bi", "4c", 0, 0.4182, 0.25], ["O", "8e", 0.267, 0, 0], ["Cl", "4c", 0, 0.7556, 0.25]], "relaxed_in": "r²SCAN", "starting_structure": "a calculated one from the Materials Project"}, "ground_state": {"method": "r²SCAN", "program": "dft", "energy_above_hull_meV_per_atom": 0, "magnetic_order": "none"}, "notes_on_the_results": {"notes": ["Holes, whose edge lies at the zone-boundary point k = (0.5, 0.5, 0): 1.06 mₑ along a, 4.65 along c and 250 along b, with a harmonic mean of 2.59. Their density-of-states mass, with all bands and valleys, is 6.60 mₑ. At the edge's own wavevector, the next band lies 0.44 eV lower. Among the states within 0.1 eV of the edge, that vertical distance falls to about 0.35 eV.", "The remaining notes are on the crystal's structure and ground state.", "Without spin–orbit coupling, a wide gap in r²SCAN of an oxide of Bi is typically within about 10% of the measured edge of absorption."]}, "run_times": {"this_property": ["r²SCAN single point with band energies, 3 runs (10 atoms, 48 k-points): from 7 s (bands at 1 k-point) to 14 s (bands at 58 k-points) on 4 vCPUs (AMD EPYC), summing to 33 s.", "r²SCAN single point with band energies, 4 runs (10 atoms, 48 k-points): from 13 s (bands at 280 k-points) to 15 s (bands at 320 k-points) on 16 vCPUs (AMD EPYC), summing to 55 s.", "BoltzTraP2, band interpolation and Boltzmann transport (10 atoms, 4 bands, 598 irreducible k-points): 24 s on 4 vCPUs (AMD EPYC).", "Together these used 18 vCPU-minutes."]}}